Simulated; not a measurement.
{"formula": "LaAgIn2", "space_group": "I4/mmm", "property": "electric field gradients and quadrupole couplings", "method": {"name": "r²SCAN", "program": "dft", "known_error": "In our tests on 74 crystals, 83 quadrupole couplings of various elements lay typically 10% from the measured ones, and within 25% four times in five, though small ones can be far off."}, "notes": ["The gradients are for atoms at rest. Vzz is the tensor's principal value of largest size. A coupling is the size of eQVzz/h, for the isotope's tabulated quadrupole moment Q (Stone, IAEA, INDC(NDS)-0833, 2021). A site's number counts its element's sites in the structure's order.", "Spin–orbit coupling is left out, which can move the gradients at and beside In. In our tests it moved some heavy elements' by next to nothing, and Bi's in Bi₂Se₃ by over half."], "caution": "Some of these results are doubtful; see the notes after them.", "structure": {"cell": {"a": 4.873, "c": 17.19}, "sites": [["La", "4e", 0, 0, 0.1333], ["Ag", "4d", 0, 0.5, 0.25], ["In", "4c", 0, 0.5, 0], ["In", "4e", 0, 0, 0.3545]], "relaxed_in": "r²SCAN", "starting_structure": "a guess, made by putting other elements into a known structure and scaling its cell"}, "values": {"sites": {"La": {"Vzz_1e21_V_per_m2": 2.43, "asymmetry": 0.0, "isotope": "139La", "quadrupole_coupling_size_MHz": 12.1, "highest_NQR_line_MHz": 2.59}, "Ag": {"Vzz_1e21_V_per_m2": 0.45, "asymmetry": 0.0}, "In1": {"Vzz_1e21_V_per_m2": 11.5, "asymmetry": 0.49, "Vzz_axis": "at right angles to c", "isotope": "115In", "quadrupole_coupling_size_MHz": 215, "highest_NQR_line_MHz": 35.1}, "In2": {"Vzz_1e21_V_per_m2": 8.88, "asymmetry": 0.0, "Vzz_axis": "along c", "isotope": "115In", "quadrupole_coupling_size_MHz": 166, "highest_NQR_line_MHz": 27.6}}}, "ground_state": {"method": "r²SCAN", "program": "dft", "energy_above_hull_meV_per_atom": 38, "magnetic_order": "none"}, "notes_on_the_results": {"notes": ["By Löwdin's projections, In1's p orbital along the axis of Vzz holds 0.51 electrons, and the two across it 0.68 each on average; In2's p orbital along the axis of Vzz holds 0.67 electrons, and the two across it 0.79 each on average. These counts move charge from anions to cations, so they compare only between sites with like neighbours, and to about 0.03 electron. In our tests an imbalance of under 0.2 electron followed the gradient poorly.", "At La and Ag, a coarser mesh of k-points may change the gradient by up to a quarter, or by 0.04 × 10²¹ V/m² where it is small.", "The remaining notes are on the crystal's structure and ground state.", "Another structure of this formula, one from Alexandria in space group Cmcm, lies 33 meV per atom below the crystal."]}, "run_times": {"this_property": ["r²SCAN single point with electric field gradients (8 atoms, 1,944 k-points): 21 s on 16 vCPUs (Intel Xeon).", "r²SCAN single point with electric field gradients (8 atoms, 972 k-points): 38 s on 4 vCPUs (Intel Xeon).", "r²SCAN single point (8 atoms, 392 k-points): 31 s on 4 vCPUs (Intel Xeon).", "Together these used 10 vCPU-minutes."]}}